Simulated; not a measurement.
{"formula": "ZrNiZn2", "space_group": "Pmmn", "property": "plasma frequency and Fermi velocity", "method": {"name": "r²SCAN", "program": "The DFT code and BoltzTraP2 26.3.1", "known_error": "In our tests on 28 metals, its plasma frequencies missed the measured ones by 13% in the median and were mostly too high, most of all in the magnets Fe and FeSn, at 1.7 and 2.6 times the measured."}, "notes": ["BoltzTraP2 interpolated the bands from 728 irreducible k-points. The sums over the Fermi surface are at 300 K, without spin–orbit coupling. The plasma frequency is Drude's, unscreened. All electrons are taken to have one mean free path λ, which isn't calculated. Correlations that make electrons heavier are left out."], "values": {"plasma_frequency_eV": 3.97, "rms_fermi_velocity_1e5_m_per_s": 3.99, "resistivity_times_mean_free_path_1e-16_ohm_m2": 13.1, "lowest_plasma_frequency_eV": 3.29, "highest_plasma_frequency_eV": 4.31, "resistivity_times_mean_free_path_along_best_axis_1e-16_ohm_m2": 11.3, "resistivity_times_mean_free_path_along_worst_axis_1e-16_ohm_m2": 19.1}, "structure": {"origin_choice": 2, "cell": {"a": 4.061, "b": 5.322, "c": 5.621}, "sites": [["Zr", "2a", 0.25, 0.25, 0.0767], ["Ni", "2b", 0.25, 0.75, 0.2351], ["Zn", "4e", 0.25, 0.4998, 0.6266]], "relaxed_in": "r²SCAN", "starting_structure": "a calculated one from the Alexandria database"}, "ground_state": {"method": "r²SCAN", "program": "dft", "energy_above_hull_meV_per_atom": 36, "magnetic_order": "none"}, "notes_on_the_results": {"notes": ["The plasma frequency is 4.31 eV along a, 4.22 along b and 3.29 along c, with a root mean square of 3.97. On their own k-mesh, these sums have 0.57 states per eV and atom at the Fermi level.", "The resistivity times λ is 11.3 × 10⁻¹⁶ Ω m² along b, 11.4 along a and 19.1 along c, with a harmonic mean of 13.1.", "The remaining notes are on the crystal's structure and ground state.", "Another structure of this formula, one from Alexandria in space group Cmcm, lies 13 meV per atom below the crystal."]}, "run_times": {"this_property": ["r²SCAN single point with band energies (8 atoms, 350 k-points, bands at 116 k-points): 17 s on 4 vCPUs (Intel Xeon).", "r²SCAN single point with band energies, 4 runs (8 atoms, 350 k-points): from 7 s (bands at 295 k-points) to 15 s (bands at 728 k-points) on 16 vCPUs (AMD EPYC), summing to 44 s.", "BoltzTraP2, band interpolation and Boltzmann transport, 3 runs (8 atoms, 8 bands): from 4 s (116 irreducible k-points) to 6 s (728 irreducible k-points) on 4 vCPUs (AMD EPYC), summing to 15 s.", "Together these used 14 vCPU-minutes."]}}